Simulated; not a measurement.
{"formula": "LaMg2Al", "space_group": "Cmcm", "property": "Bader charges", "method": {"name": "r²SCAN, with Bader's analysis of the density", "program": "our DFT code", "known_error": "In our tests on over 100 crystals, our DFT code's and VASP's mean charges of an element differed by 0.01 e in the median, and by about 0.3 e at most, in perchlorates, where our DFT code's match a calculation with all the electrons."}, "notes": ["A Bader charge is not an oxidation state: in a salt it's usually smaller, and in an alloy it also counts how the atoms share the space.", "Our own script averages the atoms' charges, and gives any maximum of the density on a bond between two like atoms of a non-metal or metalloid to those atoms.", "Electrons between the atoms, as in an electride, count as an atom's unless the density has a maximum there."], "caution": "Some of these results are doubtful; see the notes after them.", "structure": {"cell": {"a": 4.855, "b": 11.345, "c": 7.377}, "sites": [["La", "4c", 0, 0.0863, 0.25], ["Mg", "8f", 0, 0.3666, 0.0532], ["Al", "4c", 0, 0.7985, 0.25]], "relaxed_in": "r²SCAN", "starting_structure": "a calculated one from the Alexandria database"}, "values": {"mean_charges_e": {"La": 1.08, "Mg": null, "Al": -2.8}, "mean_basin_volumes_Å3": {"La": 28.1, "Mg": 12.2, "Al": 45.8}, "electrons_outside_the_atoms_per_formula_unit": null}, "ground_state": {"method": "r²SCAN", "program": "our DFT code", "energy_above_hull_meV_per_atom": 43, "magnetic_order": "none"}, "notes_on_the_results": {"notes": ["The density has maxima away from the nuclei, whose 0.31 electrons per formula unit belong to no atom.", "Some are so faint that a small change of the density could remove them. Mg has +1.01 e with them and about +0.86 without, so its charge is not settled.", "The basins leave out 3% of the cell, where the density is under 0.001 electrons per bohr³ or belongs to no atom."]}, "run_times": {"this_property": ["Our DFT code, r²SCAN single point with Bader charges (8 atoms, 480 k-points): 23 s on 4 vCPUs (AMD EPYC)."]}}